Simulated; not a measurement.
{"formula": "MgRh3Al2", "space_group": "P4/mmm", "property": "surface energy and work function", "of": {"face": "(0 0 1)", "terminations": ["Mg, with Rh at 1.65 Å beneath it as cut", "Rh, with Al at 1.39 Å beneath it as cut"]}, "method": {"name": "r²SCAN on a slab", "program": "dft", "known_error": "In our r²SCAN tests, work functions were 0.2 eV too low on average and up to 0.7 (37 faces of 16 crystals), and five elements' mean surface energies within 21% of measurement; compounds' are untested."}, "notes": ["The surface stress is rough: in our test on one face of a metal, it went from 0.8 to 1.9 N/m with the mesh and the thickness.", "The cut breaks 44.5 Mg–Rh (2.68 Å) and 11.1 Mg–Al (3.04 Å) bonds per nm², for the two new faces together.", "The slab's two sides differ, so its energy and stress are their means, and any pair of numbers is in the order of the terminations.", "The slab is bare and stoichiometric. A learned potential (PET-OMat) chose its cut and starting positions, from which r²SCAN relaxed it, with its middle held. A reconstruction may have been missed, and no other thickness was tried."], "values": {"mean_surface_energy_J_per_m2": 2.0, "work_function_eV": [2.56, 4.09], "mean_tensile_surface_stress_averaged_over_directions_N_per_m": 0.9, "outer_atoms_move_out_from_slab_middle_A": [{"Mg": -0.07}, {"Rh": -0.11}]}, "structure": {"cell": {"a": 2.998, "c": 9.117}, "sites": [["Mg", "1a", 0, 0, 0], ["Rh", "1d", 0.5, 0.5, 0.5], ["Rh", "2h", 0.5, 0.5, 0.1805], ["Al", "2g", 0, 0, 0.3334]], "relaxed_in": "r²SCAN", "starting_structure": "a calculated one from the Open Quantum Materials Database", "slab": {"atoms": 12, "thickness_A": 18.2, "surface_cell": {"a": 3.0, "b": 3.0, "gamma": 90.0}}}, "ground_state": {"method": "r²SCAN", "program": "dft", "energy_above_hull_meV_per_atom": 6, "magnetic_order": "none"}, "notes_on_the_results": {"notes": ["The remaining notes are on the crystal's structure and ground state.", "The crystal lies 6 meV per atom above another structure of this formula, one built by analogy with a form of Y₃MgAl₂, in space group P-3m1."]}, "run_times": {"this_property": ["The learned potential PET-OMat, first guess at the structure, which DFT may not use (6 atoms): 13 s on 4 vCPUs (AMD EPYC).", "The learned potential PET-OMat, screening and relaxations of candidate slabs, 3 runs (at most 112 atoms): from 23 s (1 face) to 3.1 min (14 faces) on 16 vCPUs, summing to 4.3 min.", "r²SCAN relaxation in a fixed cell, 5 runs (cell with vacuum): from 14 s (12 atoms, 169 k-points, 4 steps) to 1.7 min (60 atoms, 26 k-points, 4 steps) on 16 vCPUs (Intel Xeon), summing to 4.5 min.", "r²SCAN single point, 4 runs: from 16 s (6 atoms, 2,888 k-points) to 35 s (6 atoms, 2,622 k-points) on 4 vCPUs (Intel Xeon), summing to 1.9 min.", "r²SCAN single point, 5 runs: from 16 s (12 atoms, 1,254 k-points) to 86 s (30 atoms, 114 k-points, cell with vacuum) on 16 vCPUs (Intel Xeon), summing to 5.1 min.", "Together these used 3.9 vCPU-hours.", "These runs were for 5 cuts of its faces together."]}}